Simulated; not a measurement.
{"material": "amorphous Si₂₁Ge₈Te₅₂Se₁₉", "family": "selector and phase-change alloys", "design": {"base": "Te", "second": "Ge", "second_percent": 8, "third": "Se", "third_percent": 19, "fourth": "Si", "fourth_percent": 21}, "nominal_atomic_percent": {"Ge": 8.0, "Se": 19.0, "Si": 21.0, "Te": 52.0}, "method": "One cell of this glass, which learned potentials quenched from the melt and DFT then relaxed. One cell's values scatter about the glass's. The melts were cooled under a load, which was chosen to bring six trial glasses near their measured densities. So fast a quench leaves more disorder than a real glass has, and the composition may really crystallise or unmix. VASP then calculated the cells in r²SCAN+rVV10 at one k-point, without spin. A cell counts as relaxed if no force is over 0.15 eV/Å. A learned potential proposes how the ions follow a strain or a field, and directions in which it slides are pinned. That can leave one cell's modulus a fifth too high. The moduli are Voigt's averages, an upper bound. Neighbours are counted within 0.4 Å of the sum of their covalent radii but not across four-membered rings, and their means are over the atoms. The mean bond length averages each kind of bond's median. The formation energy is from the elements' crystals and molecules, whose runs had their own cutoff and k-meshes, with no correction. The electrons' responses are plain r²SCAN's. The spectrum is of independent electrons on a finer mesh, with the empty bands raised by HSE06's shift. Tauc's line is fitted where α is 100,000 to 400,000 per cm. The index is at 1550 nm, from that spectrum alone. The index leaves out the defects' absorption, below the Tauc gap or under 0.25 eV in r²SCAN. A nearly gapless cell's index can be a fifth from the others'.", "check_against_measurements": {"summary": "Against measurements on chalcogenide films and glasses, this method's mean error, and its root-mean-square error in a change, were: density 3% low and 4% (32 cases, and 1 with no value); Young's modulus 14% low and 20% (32 cases); index 7% high and 11% (18 cases); dielectric constant κ 4% high and 24% (8 cases, and 2 with no value); Tauc gap 22% low and 29% (27 cases). Over amorphous materials of all sorts, they were 1% high and 2% for 50 bond lengths, and 1% high and 13% for 53 coordination numbers. Between like materials the Tauc gap did no better than predicting no change. There were too few cases to judge dielectric constant κ. No formation energy or thermal conductivity was compared.", "properties": {"density": {"bar": "met", "least_change_taken_as_resolved": "10%"}, "Young's modulus": {"bar": "missed, with an error in a change of 20%, against a bar of 13% and 44% for predicting no change", "least_change_taken_as_resolved": "22%"}, "refractive index": {"bar": "missed, with an error in a change of 11%, against a bar of 3.5% and 22% for predicting no change", "least_change_taken_as_resolved": "13%"}, "mean bond length": {"bar": "missed, with an error in a change of 2.7% among films, against a bar of 2% and 22% for predicting no change", "least_change_taken_as_resolved": "4%"}, "mean coordination number": {"bar": "missed, with an error in a change of 13% (15% among films), against a bar of 10% and 69% for predicting no change", "least_change_taken_as_resolved": "17%"}}, "failed": {"Tauc gap, between like materials": "an error in a change of 29%, against a bar of 9% and 24% for predicting no change"}}, "atoms_in_the_cell": {"Ge": 8, "Se": 19, "Si": 21, "Te": 52}, "density_g_per_cm3": 4.528, "youngs_modulus_gpa": 17.106, "mean_coordination": 2.6, "mean_bond_length_angstrom": 2.534, "formation_energy_ev_per_atom": -0.072, "static_dielectric_constant": 16.093, "refractive_index": 3.277, "tauc_gap_ev": 0.654, "bulk_modulus_gpa": 12.88, "shear_modulus_gpa": 6.689, "electronic_dielectric_constant": 10.081, "hse06_gap_between_levels_at_gamma_ev": 1.082, "failures": [], "structure_from_the_learned_potential": {"cubic_cell_side_angstrom": 15.056, "positions_angstrom": {"Ge": [[14.82, 3.896, 9.55], [2.269, 3.411, 9.912], [13.266, 2.44, 1.707], [6.97, 2.575, 11.884], [8.609, 2.558, 3.323], [4.678, 5.764, 10.65], [1.512, 0.99, 4.36], [0.747, 1.02, 13.037]], "Se": [[2.425, 8.283, 5.349], [14.056, 11.441, 10.97], [12.333, 5.707, 5.488], [10.862, 14.504, 1.96], [7.797, 1.615, 1.216], [14.181, 10.787, 5.77], [0.773, 10.498, 14.67], [11.222, 8.974, 11.728], [11.041, 13.382, 12.763], [2.242, 7.598, 0.895], [3.367, 8.816, 12.507], [11.502, 11.5, 3.377], [12.52, 4.839, 1.856], [12.164, 14.371, 9.162], [13.737, 0.699, 11.856], [4.596, 10.619, 0.186], [5.435, 6.094, 6.184], [12.309, 10.573, 14.903], [12.321, 9.094, 8.401]], "Si": [[7.456, 14.432, 12.312], [3.389, 6.887, 6.87], [12.693, 11.141, 7.459], [6.232, 12.73, 11.168], [9.554, 0.479, 0.389], [12.429, 15.024, 13.564], [6.472, 8.021, 5.502], [4.735, 10.603, 12.931], [2.257, 3.181, 1.135], [0.354, 12.724, 5.792], [9.711, 12.547, 2.278], [11.869, 8.568, 13.883], [2.774, 9.384, 14.641], [11.933, 4.208, 7.2], [11.304, 4.565, 3.742], [3.182, 10.225, 6.327], [13.604, 12.62, 9.042], [9.07, 13.776, 13.921], [13.161, 9.357, 10.513], [0.151, 8.535, 0.626], [12.031, 9.766, 1.965]], "Te": [[14.469, 14.378, 4.16], [8.818, 4.689, 9.425], [3.837, 12.742, 11.97], [9.652, 3.191, 6.934], [5.429, 4.577, 2.281], [4.147, 4.099, 14.794], [14.812, 6.355, 8.427], [7.879, 4.477, 13.423], [14.869, 7.542, 10.988], [1.602, 4.89, 2.864], [8.565, 14.474, 5.638], [9.918, 8.418, 2.203], [4.117, 3.157, 5.827], [5.405, 0.407, 8.806], [2.203, 10.436, 8.602], [10.369, 11.851, 6.69], [8.03, 7.341, 8.971], [14.941, 3.092, 3.996], [9.749, 7.459, 14.679], [8.899, 5.13, 3.188], [13.787, 14.101, 0.477], [13.755, 2.511, 7.563], [5.908, 8.869, 3.218], [3.696, 8.06, 9.116], [7.69, 12.698, 3.729], [6.926, 1.576, 5.04], [5.765, 3.507, 9.745], [11.075, 2.078, 4.375], [1.978, 4.805, 6.774], [13.886, 7.051, 14.118], [8.781, 0.986, 10.868], [14.132, 8.712, 2.88], [5.741, 0.866, 13.408], [6.378, 12.895, 8.683], [11.152, 2.037, 14.284], [0.175, 3.109, 14.69], [2.58, 12.124, 4.778], [5.745, 10.245, 6.425], [10.091, 12.867, 9.255], [0.677, 13.655, 8.152], [2.406, 1.039, 11.111], [3.046, 1.062, 2.166], [6.709, 6.66, 12.177], [8.551, 11.671, 0.209], [6.175, 6.989, 1.172], [2.584, 4.964, 12.107], [1.168, 13.871, 14.265], [7.033, 10.427, 11.904], [12.623, 3.88, 11.103], [3.236, 0.699, 6.56], [11.597, 5.711, 9.311], [8.852, 7.765, 6.296]]}}, "structure_relaxed_by_dft": {"cubic_cell_side_angstrom": 15.056, "positions_angstrom": {"Ge": [[14.801, 3.873, 9.532], [2.344, 3.434, 9.925], [13.293, 2.301, 1.659], [6.929, 2.59, 12.0], [8.503, 2.513, 3.22], [4.636, 5.88, 10.761], [1.694, 1.039, 4.497], [0.767, 1.011, 13.083]], "Se": [[2.444, 8.271, 5.375], [13.999, 11.506, 10.922], [12.295, 5.615, 5.385], [10.794, 14.506, 1.957], [7.771, 1.635, 1.035], [14.203, 10.843, 5.709], [0.829, 10.568, 0.074], [11.308, 8.929, 11.723], [11.034, 13.356, 12.653], [2.302, 7.613, 1.105], [3.269, 8.86, 12.72], [11.515, 11.485, 3.324], [12.419, 4.675, 1.79], [12.15, 14.429, 9.111], [13.815, 0.652, 11.824], [4.638, 10.736, 0.269], [5.5, 6.142, 6.254], [12.376, 10.515, 14.923], [12.226, 9.205, 8.347]], "Si": [[7.435, 14.384, 12.31], [3.412, 6.884, 6.903], [12.709, 11.222, 7.383], [6.246, 12.701, 11.128], [9.544, 0.441, 0.306], [12.449, 14.971, 13.496], [6.485, 8.051, 5.492], [4.698, 10.62, 13.011], [2.21, 3.269, 1.112], [0.387, 12.781, 5.718], [9.702, 12.508, 2.238], [12.067, 8.529, 13.837], [2.807, 9.448, 14.887], [11.828, 4.191, 7.13], [11.231, 4.435, 3.682], [3.189, 10.24, 6.316], [13.614, 12.695, 8.98], [9.087, 13.721, 13.859], [13.167, 9.411, 10.418], [0.198, 8.498, 0.803], [11.961, 9.702, 1.96]], "Te": [[14.572, 14.466, 4.101], [8.861, 4.765, 9.5], [3.866, 12.757, 11.985], [9.459, 3.3, 7.009], [5.38, 4.543, 2.237], [4.077, 4.184, 14.72], [14.681, 6.298, 8.319], [7.797, 4.47, 13.596], [14.957, 7.614, 10.775], [1.42, 4.93, 2.842], [8.284, 14.497, 5.574], [9.773, 8.477, 2.057], [4.369, 3.152, 6.048], [5.888, 0.536, 8.942], [2.176, 10.517, 8.565], [10.419, 12.004, 6.63], [8.046, 7.396, 8.959], [14.933, 2.969, 3.947], [10.075, 7.22, 14.682], [8.832, 5.085, 3.186], [13.785, 14.083, 0.445], [13.636, 2.486, 7.559], [5.883, 8.842, 3.197], [3.573, 8.093, 9.148], [7.675, 12.548, 3.727], [6.557, 1.35, 4.582], [5.655, 3.578, 9.897], [10.858, 1.987, 4.472], [2.078, 4.746, 6.778], [14.218, 7.179, 13.955], [8.781, 1.004, 10.956], [13.915, 8.426, 2.929], [5.69, 0.781, 13.432], [6.408, 12.868, 8.645], [11.178, 1.982, 14.23], [0.11, 3.093, 14.683], [2.585, 12.086, 4.689], [5.745, 10.238, 6.495], [10.123, 12.876, 9.241], [0.705, 13.723, 8.083], [2.4, 1.069, 11.12], [3.086, 1.187, 2.156], [6.786, 6.634, 12.186], [8.606, 11.621, 0.125], [6.252, 6.949, 1.189], [2.444, 5.034, 12.122], [1.19, 13.856, 14.3], [6.952, 10.369, 11.901], [12.598, 4.013, 11.078], [3.668, 0.702, 7.076], [11.616, 5.79, 9.183], [8.872, 7.803, 6.325]]}}, "run_times": ["melt and quench on a learned NEP in LAMMPS, and an anneal on PET-MAD-S 1.6, 6 runs (100 atoms): 646 to 673 s each on 4 vCPUs (Intel Xeon).", "r²SCAN+rVV10 relaxation in VASP, 6 runs (100 atoms): 385 to 1,511 s each on 16 vCPUs (AMD EPYC, Intel Xeon).", "r²SCAN response to a field in VASP, 3 runs (100 atoms): 1,312 to 2,817 s each on 16 vCPUs (AMD EPYC, Intel Xeon).", "r²SCAN+rVV10 force constants in VASP, 3 runs (100 atoms): 691 to 1,182 s each on 16 vCPUs (AMD EPYC, Intel Xeon).", "r²SCAN+rVV10 elastic constants in VASP, 6 runs (100 atoms): 851 to 1,386 s each on 16 vCPUs (AMD EPYC, Intel Xeon).", "HSE06 levels in VASP, 4 runs (100 atoms): 203 to 237 s each on 16 vCPUs (AMD EPYC).", "r²SCAN optical spectrum in VASP, 4 runs (100 atoms): 454 to 1,099 s each on 16 vCPUs (AMD EPYC, Intel Xeon).", "r²SCAN response to a field in VASP, with no result: 166 s on 16 vCPUs (AMD EPYC)."]}